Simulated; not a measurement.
{"formula": "La3Pd4Zn2", "space_group": "C2/m", "property": "Bader charges", "method": {"name": "r²SCAN, with Bader's analysis of the density", "program": "our DFT code", "known_error": "In our tests on over 100 crystals, our DFT code's and VASP's mean charges of an element differed by 0.01 e in the median, and by about 0.3 e at most, in perchlorates, where our DFT code's match a calculation with all the electrons."}, "notes": ["Sites are numbered by element in the order of the structure's list, and are given only where an element's atoms differ by 0.05 e or more.", "A Bader charge is not an oxidation state: in a salt it's usually smaller, and in an alloy it also counts how the atoms share the space.", "Our own script averages the atoms' charges, and gives any maximum of the density on a bond between two like atoms of a non-metal or metalloid to those atoms.", "Electrons between the atoms, as in an electride, count as an atom's unless the density has a maximum there."], "structure": {"cell": {"a": 10.238, "b": 4.409, "c": 8.874, "beta": 97.1}, "sites": [["La", "2a", 0, 0, 0], ["La", "4i", 0.3774, 0, 0.6197], ["Pd", "4i", 0.0869, 0, 0.6401], ["Pd", "4i", 0.2799, 0, 0.9114], ["Zn", "4i", 0.3191, 0, 0.2131]], "relaxed_in": "r²SCAN", "starting_structure": "a calculated one from the Alexandria database"}, "values": {"mean_charges_e": {"La": 1.42, "Pd": -1.04, "Zn": -0.05}, "charges_of_unlike_sites_e": {"La1": 1.53, "La2": 1.36, "Pd1": -1.15, "Pd2": -0.93}, "mean_basin_volumes_Å3": {"La": 23.2, "Pd": 23.4, "Zn": 17.7}}, "ground_state": {"method": "r²SCAN", "program": "our DFT code", "energy_above_hull_meV_per_atom": 29, "magnetic_order": "none"}, "notes_on_the_results": {"notes": ["The remaining notes are on the crystal's structure and ground state.", "Another structure of this formula, one from Alexandria in space group C2/m too but with its atoms arranged differently, lies 17 meV per atom below the crystal."]}, "run_times": {"this_property": ["Our DFT code, r²SCAN single point with Bader charges (9 atoms, 480 k-points): 23 s on 16 vCPUs (Intel Xeon)."]}}